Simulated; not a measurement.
{"material": "amorphous SiO₂/largely crystalline HfO₂ with an oxide layer of 75% Ce and 25% Ga", "family": "dipole layers between amorphous silica and largely crystalline hafnia", "design": {"dopant": "Ce", "codopant": "Ga", "share": 25}, "added_cations_1e14_per_cm2": {"Ce": 5.44, "Ga": 1.81}, "method": "Learned potentials made this structure. NEP89 quenched the two films, and PET-MAD relaxed them, and then, with every mass set to 25 u, melted the middle of the stack at 5000 K, held it at 3200 K for 4.5 ps, cooled it to 1400 K in 9 ps and then to 100 K, and relaxed it. r²SCAN at 500 eV (PAW, Γ point, dipole correction) then relaxed it for up to 12 steps, towards 0.12 eV/Å. Atoms tagged 0 stayed where the potentials put them, and those tagged 2 moved as one body. The undoped stacks' and crystalline oxides' values were calculated beforehand in the DFT code, with the same PAW files. A threshold shift is the vacuum step of a blank, which is the same stack with a layer of HfO₂, less this stack's.", "check_against_measurements": "This method missed its check: for six elements, differences between mean shifts were 0.32 V off, where 0.25 was allowed and predicting no change gives 0.44. That supports a large change's direction, and not its size. The other quantities are unchecked. No measured shift was compared for Ce. No measured shift was compared for Ga.", "limits": "There is no silicon channel, gate metal or fixed charge, and the layer was put at the interface by hand. The potentials have no explicit long-range electrostatics. PET-MAD's energies favour large dipoles more than r²SCAN's do, so it probably exaggerates differences between layers. The slab's free faces can set its gap. The melt's height is fixed by an assumed volume for each oxide, which the added thickness mostly repeats.", "note": "This is one small glass. Its step scatters from glass to glass by 0.6 to 1.2 V, depending on the layer, so only the mean of many is a prediction. A state's shares are as the DFT code divides it among the atoms, and another division would give other shares.", "zero_of_the_shifts": "The blank only adds HfO₂ to HfO₂, which should shift nothing, yet its vacuum step lies 0.26 ± 0.05 V from that of the stack with no layer, for an unknown cause. So the zero of these shifts is unsure by about that much, and those from the blank were mostly more negative than the measured ones.", "threshold_shift_of_all_cells_V": {"mean": -0.463, "standard_error": 0.065, "cells": 123, "mean_from_the_stack_with_no_layer": -0.201}, "r2SCAN": {"vacuum_step_hafnia_less_silica_eV": -1.168, "slab_gap_eV": 1.187, "highest_filled_state_shares": {"O": 0.95, "Si": 0.0, "Hf": 0.04, "Ce": 0.01, "Ga": 0.0}, "lowest_empty_state_shares": {"O": 0.04, "Si": 0.0, "Hf": 0.0, "Ce": 0.96, "Ga": 0.0}, "threshold_shift_V": -0.183, "largest_force_left_eV_per_angstrom": 0.234, "dopants": {"Ce": {"effective_coordination_number": 5.34, "oxygen_bond_angstrom": 2.254, "share_of_its_oxygens_on_Si": 0.27, "share_of_its_oxygens_on_Hf": 0.67}, "Ga": {"effective_coordination_number": 4.33, "oxygen_bond_angstrom": 1.894, "share_of_its_oxygens_on_Si": 0.12, "share_of_its_oxygens_on_Hf": 0.75}}, "Si_O_Si_bridges": 44, "oxygens_on_one_Si": 8, "O_O_bonds": 0}, "structure_from_the_learned_potentials": {"cell_angstrom": [10.5, 10.5, 29.0], "elements": "O O O O Si O O Si O Si O Si O O O O O Si Si O O Si Si Si O Si O O O Si O O O Si Si O O O Si O Si O O Si O Si O O Si O O O O O Si O O O O O O Si O Si Si O O O Si O O Si O O Hf O O O O O Hf O Hf Hf O O O Hf Hf O Hf Hf O O Hf Hf O O O O O O O O O Hf O O Hf Hf O O O O O O O Hf O O O Hf Hf Hf O Hf Hf O O O Hf O O O Hf O O O Hf O Hf O Hf O O O O O Ce Ce Ga O Ce O O Ce O Ce O O O O O O Ce O Ga", "tags": "11101010110011101010101001111111010100000111000000000001100111001111000111221212221211212222211111112212122121221211212111211122221221122111212211111111111111111111111", "positions_angstrom": [[3.093, 5.647, 11.63], [7.961, 8.118, 9.892], [9.719, 1.895, 11.957], [5.884, 2.443, 5.528], [0.825, 1.669, 11.712], [0.564, 1.267, 5.443], [4.864, 3.764, 10.603], [8.22, 1.629, 8.328], [8.841, 5.848, 9.03], [4.078, 5.181, 10.408], [4.979, 0.571, 7.294], [3.121, 4.092, 7.711], [7.5, 8.173, 12.572], [0.714, 9.067, 9.897], [9.91, 0.118, 14.526], [8.508, 2.124, 5.289], [9.66, 9.13, 11.88], [9.2, 8.319, 5.906], [1.478, 7.922, 9.032], [8.0, 7.351, 5.3], [5.633, 1.108, 9.774], [5.835, 0.018, 8.547], [8.57, 7.946, 11.422], [1.862, 1.843, 8.806], [3.276, 1.653, 5.66], [4.467, 7.699, 9.108], [8.395, 2.188, 9.802], [3.18, 4.954, 9.07], [2.088, 6.175, 14.065], [2.749, 6.858, 12.711], [10.043, 4.198, 10.621], [0.812, 6.474, 9.484], [7.012, 6.582, 7.576], [9.996, 5.748, 10.138], [3.934, 6.487, 6.198], [2.984, 8.071, 9.635], [9.583, 1.3, 7.525], [5.411, 6.386, 5.504], [4.66, 1.943, 6.478], [0.157, 7.94, 5.256], [6.974, 6.236, 5.975], [1.282, 0.122, 12.073], [3.228, 1.892, 9.688], [8.965, 3.013, 11.047], [1.915, 0.639, 7.714], [9.534, 1.0, 5.922], [1.792, 3.168, 7.843], [2.84, 7.321, 5.339], [8.152, 7.243, 8.537], [7.395, 0.229, 8.14], [2.162, 9.77, 5.453], [4.149, 7.168, 7.64], [7.429, 4.682, 5.657], [3.195, 5.057, 6.423], [1.643, 8.293, 5.836], [4.499, 1.679, 12.098], [5.039, 6.485, 10.04], [9.048, 9.944, 5.654], [7.467, 2.858, 7.57], [9.473, 6.586, 11.444], [6.265, 4.582, 18.828], [7.622, 3.055, 13.548], [4.41, 3.12, 7.567], [1.981, 0.748, 6.068], [4.583, 2.117, 10.553], [0.82, 1.759, 10.044], [5.428, 9.011, 8.981], [1.453, 2.728, 12.754], [7.337, 3.072, 5.962], [9.196, 7.953, 7.508], [1.437, 8.235, 7.433], [0.775, 9.171, 11.525], [9.107, 7.982, 18.292], [0.435, 7.931, 20.045], [2.195, 0.389, 23.316], [0.443, 6.787, 23.74], [7.459, 6.995, 20.25], [2.198, 9.635, 21.732], [0.277, 8.576, 16.428], [5.696, 9.643, 21.728], [9.194, 0.39, 23.314], [5.696, 7.116, 21.929], [0.263, 9.325, 18.42], [5.695, 0.392, 23.312], [8.867, 3.552, 14.465], [6.36, 10.056, 18.942], [5.695, 1.866, 21.922], [9.307, 1.559, 19.56], [7.446, 8.229, 22.212], [7.446, 4.347, 23.685], [5.695, 5.642, 23.317], [0.447, 2.975, 22.214], [3.946, 4.346, 23.688], [0.456, 2.778, 19.961], [1.752, 7.195, 15.978], [2.124, 1.387, 19.47], [3.768, 0.175, 19.5], [4.906, 4.473, 16.585], [4.133, 7.328, 15.905], [0.567, 5.403, 19.744], [0.445, 4.345, 23.685], [9.196, 7.111, 21.919], [9.237, 2.881, 18.031], [7.448, 6.789, 23.739], [9.255, 5.474, 17.906], [7.446, 2.979, 22.211], [2.195, 7.108, 21.926], [1.578, 0.333, 17.667], [3.944, 8.227, 22.216], [9.333, 6.558, 19.68], [7.446, 9.597, 23.687], [0.444, 9.595, 23.682], [7.447, 2.072, 20.166], [2.195, 1.858, 21.924], [3.755, 5.301, 19.462], [3.987, 7.732, 20.105], [3.943, 6.788, 23.744], [5.655, 6.194, 19.837], [9.196, 1.861, 21.924], [5.549, 2.179, 18.076], [5.268, 9.889, 16.587], [0.474, 4.088, 18.102], [3.945, 2.978, 22.214], [8.925, 7.048, 16.472], [7.353, 1.431, 13.325], [2.191, 6.606, 19.459], [2.195, 5.638, 23.317], [5.695, 4.394, 21.73], [3.945, 1.538, 23.74], [3.947, 9.596, 23.689], [5.597, 1.195, 19.816], [7.444, 1.54, 23.737], [9.193, 9.639, 21.729], [4.102, 7.642, 13.014], [7.247, 10.251, 17.124], [9.196, 4.388, 21.728], [0.445, 1.536, 23.743], [10.415, 6.246, 15.415], [4.22, 3.719, 18.304], [7.266, 5.916, 16.089], [9.195, 5.641, 23.311], [0.453, 0.272, 19.912], [0.446, 8.224, 22.211], [2.198, 4.387, 21.733], [7.92, 8.804, 15.864], [1.595, 7.93, 12.151], [3.111, 1.342, 15.011], [2.306, 2.974, 18.17], [5.046, 1.502, 14.155], [8.081, 9.932, 13.798], [5.482, 6.221, 16.474], [2.512, 8.991, 15.045], [0.487, 4.235, 14.233], [3.984, 2.59, 20.142], [9.063, 0.099, 18.165], [7.27, 3.564, 16.912], [5.656, 7.178, 18.094], [1.355, 0.306, 15.399], [2.172, 8.146, 18.091], [7.823, 3.638, 12.014], [1.783, 5.747, 17.513], [5.592, 9.904, 14.045], [0.739, 3.524, 16.04], [6.265, 3.435, 14.359], [4.311, 9.009, 18.146], [7.274, 1.46, 16.167], [4.328, 8.635, 14.524]]}, "structure_after_r2SCAN": {"cell_angstrom": [10.5, 10.5, 29.0], "elements": "O O O O Si O O Si O Si O Si O O O O O Si Si O O Si Si Si O Si O O O Si O O O Si Si O O O Si O Si O O Si O Si O O Si O O O O O Si O O O O O O Si O Si Si O O O Si O O Si O O Hf O O O O O Hf O Hf Hf O O O Hf Hf O Hf Hf O O Hf Hf O O O O O O O O O Hf O O Hf Hf O O O O O O O Hf O O O Hf Hf Hf O Hf Hf O O O Hf O O O Hf O O O Hf O Hf O Hf O O O O O Ce Ce Ga O Ce O O Ce O Ce O O O O O O Ce O Ga", "tags": "11101010110011101010101001111111010100000111000000000001100111001111000111221212221211212222211111112212122121221211212111211122221221122111212211111111111111111111111", "positions_angstrom": [[3.108, 5.622, 11.54], [7.944, 8.072, 9.903], [9.817, 2.056, 11.998], [5.884, 2.443, 5.528], [0.875, 1.626, 11.658], [0.564, 1.267, 5.443], [4.924, 3.761, 10.554], [8.22, 1.629, 8.328], [8.878, 5.844, 8.976], [4.132, 5.175, 10.36], [4.979, 0.571, 7.294], [3.121, 4.092, 7.711], [7.5, 7.984, 12.564], [0.707, 9.072, 9.858], [9.74, 0.042, 14.39], [8.508, 2.124, 5.289], [9.606, 9.08, 11.822], [9.2, 8.319, 5.906], [1.512, 7.938, 9.018], [8.0, 7.351, 5.3], [5.631, 1.106, 9.769], [5.835, 0.018, 8.547], [8.569, 7.843, 11.412], [1.862, 1.843, 8.806], [3.276, 1.653, 5.66], [4.486, 7.703, 9.099], [8.429, 2.151, 9.819], [3.206, 4.958, 9.051], [1.92, 5.998, 13.825], [2.692, 6.794, 12.611], [10.149, 4.186, 10.503], [0.87, 6.475, 9.431], [7.012, 6.582, 7.576], [10.057, 5.747, 10.052], [3.934, 6.487, 6.198], [3.013, 8.103, 9.632], [9.583, 1.3, 7.525], [5.411, 6.386, 5.504], [4.66, 1.943, 6.478], [0.157, 7.94, 5.256], [6.974, 6.236, 5.975], [1.215, 0.069, 12.073], [3.217, 1.92, 9.674], [9.038, 3.065, 10.977], [1.915, 0.639, 7.714], [9.534, 1.0, 5.922], [1.792, 3.168, 7.843], [2.84, 7.321, 5.339], [8.152, 7.243, 8.537], [7.395, 0.229, 8.14], [2.162, 9.77, 5.453], [4.149, 7.168, 7.64], [7.429, 4.682, 5.657], [3.195, 5.057, 6.423], [1.643, 8.293, 5.836], [4.401, 1.682, 12.035], [5.08, 6.485, 10.01], [9.048, 9.944, 5.654], [7.467, 2.858, 7.57], [9.525, 6.525, 11.39], [5.994, 4.083, 18.348], [7.535, 2.995, 13.343], [4.41, 3.12, 7.567], [1.981, 0.748, 6.068], [4.582, 2.129, 10.515], [0.798, 1.685, 10.013], [5.454, 9.007, 8.966], [1.63, 2.652, 12.632], [7.337, 3.072, 5.962], [9.196, 7.953, 7.508], [1.437, 8.235, 7.433], [0.717, 9.126, 11.482], [8.737, 7.53, 17.928], [0.103, 7.412, 19.632], [1.88, -0.168, 22.895], [0.128, 6.23, 23.319], [7.142, 6.415, 19.84], [1.884, 9.079, 21.31], [-0.087, 8.128, 16.109], [5.381, 9.086, 21.307], [8.879, -0.167, 22.893], [5.381, 6.559, 21.508], [-0.086, 8.87, 18.078], [5.38, -0.164, 22.891], [8.678, 3.354, 14.438], [5.991, 9.57, 18.518], [5.38, 1.309, 21.501], [9.004, 1.112, 19.16], [7.131, 7.673, 21.791], [7.131, 3.79, 23.264], [5.38, 5.085, 22.896], [0.132, 2.418, 21.793], [3.632, 3.79, 23.267], [0.162, 2.297, 19.549], [1.519, 6.931, 15.686], [1.809, 0.914, 19.108], [3.45, -0.315, 19.129], [4.551, 4.062, 16.14], [3.758, 6.979, 15.719], [0.238, 4.89, 19.328], [0.13, 3.788, 23.264], [8.881, 6.554, 21.498], [8.967, 2.44, 17.605], [7.134, 6.233, 23.318], [8.94, 5.017, 17.409], [7.131, 2.422, 21.79], [1.88, 6.551, 21.505], [1.238, -0.098, 17.369], [3.629, 7.671, 21.795], [9.006, 6.055, 19.244], [7.131, 9.04, 23.266], [0.129, 9.038, 23.261], [7.132, 1.602, 19.724], [1.88, 1.301, 21.503], [3.444, 4.781, 18.977], [3.67, 7.176, 19.708], [3.628, 6.231, 23.323], [5.322, 5.65, 19.453], [8.882, 1.304, 21.503], [5.236, 1.638, 17.611], [4.984, 9.342, 16.119], [0.217, 3.61, 17.677], [3.63, 2.422, 21.792], [8.653, 6.744, 16.053], [7.268, 1.436, 12.92], [1.866, 6.095, 19.053], [1.88, 5.082, 22.896], [5.38, 3.837, 21.309], [3.63, 0.981, 23.319], [3.632, 9.04, 23.268], [5.273, 0.734, 19.388], [7.129, 0.983, 23.316], [8.878, 9.082, 21.308], [4.009, 7.591, 13.017], [6.916, 9.889, 16.736], [8.881, 3.831, 21.307], [0.13, 0.98, 23.322], [10.151, 5.87, 15.003], [3.93, 3.193, 17.812], [6.938, 5.638, 15.739], [8.88, 5.084, 22.89], [0.111, -0.203, 19.574], [0.131, 7.668, 21.79], [1.883, 3.83, 21.312], [7.686, 8.526, 15.5], [1.542, 7.879, 12.072], [3.056, 1.156, 14.99], [2.006, 2.491, 17.762], [4.954, 1.429, 14.062], [7.865, 9.928, 13.598], [5.118, 5.81, 16.088], [2.295, 8.85, 14.961], [0.346, 4.048, 13.922], [3.685, 2.11, 19.709], [8.72, -0.338, 17.789], [7.149, 3.381, 16.509], [5.36, 6.685, 17.756], [1.189, 0.288, 15.163], [1.85, 7.73, 17.77], [7.933, 3.774, 11.937], [1.442, 5.337, 17.112], [5.479, 9.881, 13.71], [0.558, 3.032, 15.631], [6.18, 3.374, 14.141], [4.004, 8.488, 17.841], [6.981, 1.005, 15.636], [4.178, 8.616, 14.511]]}, "run_times": ["melt and quench of 2 cells with the learned potential PET-MAD, 64 runs (167 atoms): 2,063 to 5,001 s each on 4 vCPUs (AMD EPYC, Intel Xeon).", "r²SCAN relaxation, 128 runs (167 atoms): 434 to 13,799 s each on 16 vCPUs (AMD EPYC, Intel Xeon).", "HSE06 single point, 4 runs (167 atoms): 563 to 1,136 s each on 16 vCPUs (AMD EPYC, Intel Xeon)."]}